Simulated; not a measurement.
{"formula": "La2Ir4Ge3Si", "space_group": "P-4m2", "property": "relaxed structure and formation energy", "method": {"name": "r²SCAN", "program": "dft", "known_error": "On alloys and other crystals with few anions or none in our tests, it missed measured formation enthalpies by 0.05 eV per atom and volumes by 1.5% on average. Its competing phases and elements may have used any of our builds. Put on one zero, their energies agreed within 0.13 meV per atom in nine of ten, but about one magnetic run in fifty ended in another state."}, "notes": ["A learned potential took the relaxation's first steps, and DFT finished it. No distortion of lower symmetry was looked for, except any that an order of spins or orbitals brings, so the crystal may be unstable against one.", "The values with spin–orbit coupling rest on a further run, with no atom moved. All the others leave it out.", "The hull is built from a list of measured and predicted phases of these elements, in the same method. Most of those were relaxed by a learned potential and then loosely by DFT, which in a few left the potential's cell as it was.", "In our tests the cohesive energies of 22 transition metals missed by 0.4 eV per atom on average, and a compound carries its elements' errors in proportion.", "The states at the Fermi level are averaged over about 0.1 eV.", "A label such as Ir1 counts that element's sites, in the structure's order.", "The formation energy is relative to double hcp La, fcc Ir, diamond Ge and diamond Si.", "Our list of phases has no other structure of this formula, so none was compared."], "structure": {"cell": {"a": 4.271, "c": 10.118}, "sites": [["La", "2g", 0, 0.5, 0.2573], ["Ir", "1a", 0, 0, 0], ["Ir", "1b", 0.5, 0.5, 0], ["Ir", "2g", 0, 0.5, 0.6223], ["Ge", "1c", 0.5, 0.5, 0.5], ["Ge", "2g", 0, 0.5, 0.8693], ["Si", "1d", 0, 0, 0.5]], "relaxed_in": "r²SCAN", "before_relaxation": {"source": "a calculated one from the Alexandria database", "space_group": "P-4m2", "cell": {"a": 4.293, "c": 10.191}, "sites": [["La", "2g", 0, 0.5, 0.2573], ["Ir", "1a", 0, 0, 0], ["Ir", "1b", 0.5, 0.5, 0], ["Ir", "2g", 0, 0.5, 0.6223], ["Ge", "1c", 0.5, 0.5, 0.5], ["Ge", "2g", 0, 0.5, 0.8684], ["Si", "1d", 0, 0, 0.5]]}}, "values": {"formation_energy_eV_per_atom": -0.915, "energy_above_hull_meV_per_atom": 19, "cohesive_energy_eV_per_atom": 6.18, "band_gap_eV": 0.0, "states_at_fermi_level_per_eV_per_atom": 0.56, "unenhanced_sommerfeld_coefficient_mJ_per_K2_per_mol_of_atoms": 1.31, "density_g_per_cm3": 11.63, "volume_Å3_per_atom": 18.46, "magnetic_order": "none", "formation_energy_with_spin_orbit_eV_per_atom": -0.906, "band_gap_with_spin_orbit_eV": 0.0, "states_at_fermi_level_with_spin_orbit_per_eV_per_atom": 0.51, "dimensions_of_bonding": 3, "is_polar": false, "nearest_neighbours_Å": {"Ir–Ge": 2.47, "Ir–Si": 2.47, "La–Ge": 3.25}, "neighbours": {"La": "6 Ge (2 at 3.25 and 4 at 3.28 Å), 2 Si at 3.25 Å and 8 Ir (4 at 3.26 and 4 at 3.37 Å) [1 more Ge at 3.93 Å]", "Ir1 and Ir2": "4 Ge at 2.51 Å, 4 Ir at 3.02 Å and 4 La at 3.37 Å", "Ir3": "3 Ge (2 at 2.47 and 1 at 2.50 Å), 2 Si at 2.47 Å and 4 La at 3.26 Å", "Ge1": "4 Ir at 2.47 Å, 4 Si at 3.02 Å and 4 La at 3.25 Å", "Ge2": "5 Ir (1 at 2.50 and 4 at 2.51 Å) and 4 La at 3.28 Å [1 more La at 3.93 Å]", "Si": "4 Ir at 2.47 Å, 4 Ge at 3.02 Å and 4 La at 3.25 Å"}, "lowest_mixture_of_other_formulas": [{"formula": "LaIr2Ge2", "space_group": "P4/nmm", "share_of_atoms": 0.5, "formation_energy_eV_per_atom": -0.869, "structure_is_from": "the Materials Project"}, {"formula": "LaIr2GeSi", "space_group": "I4mm", "share_of_atoms": 0.5, "formation_energy_eV_per_atom": -1.0, "structure_is_by_analogy": true}], "energy_above_that_mixture_meV_per_atom": 19}, "notes_on_the_results": {"notes": ["No lower state came from starting with parallel or opposed spins."]}, "run_times": {"relaxation_and_ground_state": ["The learned potential PET-MAD, first guess at the structure, which DFT may not use (10 atoms): 16 s on 4 vCPUs (AMD EPYC).", "r²SCAN single point, 9 runs (10 atoms): from 8 s (196 k-points, light settings) to 31 s (192 k-points, spin-polarised, light settings) on 4 vCPUs (AMD EPYC), summing to 2.7 min.", "r²SCAN single point, 3 runs (20 atoms, spin-polarised, light settings): from 18 s (98 k-points) to 25 s (96 k-points) on 16 vCPUs (AMD EPYC), summing to 62 s.", "r²SCAN relaxation (10 atoms, 196 k-points, 6 steps): 29 s on 4 vCPUs (AMD EPYC).", "r²SCAN single point with band energies (10 atoms, 256 k-points, bands at 126 k-points): 15 s on 16 vCPUs (AMD EPYC).", "r²SCAN single point with density of states (10 atoms, 147 k-points, 1,176-point k-mesh for the density of states): 32 s on 4 vCPUs (AMD EPYC).", "r²SCAN+SOC single point with density of states (10 atoms, 147 k-points, 1,176-point k-mesh for the density of states): 36 s on 16 vCPUs (AMD EPYC).", "Together these used 46 vCPU-minutes."]}}